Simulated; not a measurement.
{"formula": "CrIr", "space_group": "Cmmm", "property": "optical response and colour of a metal", "method": {"name": "r²SCAN", "program": "dft", "known_error": "In our tests on 21 metals, its reflectance near 633 nm missed the measured one by 4 percentage points in the median, but by 19 to 28 in copper, TiN and AuAl₂, and in an earlier test by 38 in VN."}, "notes": ["The spectrum is that of independent particles, without local fields or spin–orbit coupling. The free electrons' damping isn't calculated, but taken as 0.1 eV. The transitions between bands are smeared by 0.1 eV, and their lifetimes, which would smooth peaks and dips, are left out.", "A reflectance is a flat surface's at normal incidence, and the colour is that of its mirror reflection in daylight. They and ε are means over polarisations. The film is free-standing and has that mean ε, and the sunlight is AM1.5G. The sphere is far smaller than the wavelength, and a value for a range is a mean over photon energy. The dip is the lowest clear local minimum from 390 to 750 nm, and its place is only rough.", "These are the figures of the magnetic order that is given, and can change much with that order. The plasma energy and colour can be far off if the moments are false.", "The lowest plasmon is taken as the first energy at which ε₁ rises through zero with an ε₂ under 2, or under 5 if that zero is sharp. The strongest peak of energy loss can lie far higher. Over 8 eV ε₁ often grazes zero, so the plasmon can be many eV wide, and another zero could have counted. Its energy hasn't been tested against measurement.", "The remaining notes are on the crystal's structure and ground state.", "r²SCAN can give a metal moments that are too large, or that the real one lacks, and can choose the wrong order."], "values": {"unscreened_plasma_energy_of_free_electrons_eV": 3.63, "least_unscreened_plasma_energy_over_polarisations_eV": 2.64, "polarisation_of_plasmon_and_onset": "along b", "lowest_plasmon_eV": 12.2, "interband_onset_eV": null, "reflectance_percent": {"450 nm": 64, "550 nm": 57, "633 nm": 57, "650 nm": 57}, "permittivity_at_633_nm": {"ε1": 14, "ε2": 32}, "dip_in_reflectance": {"wavelength_nm": 600, "reflectance_percent": 56}, "interband_ε2": {"0.5 eV": 42, "0.75 eV": 44, "1 eV": 40, "1.25 eV": 38, "1.5 eV": 36, "2 eV": 31, "3 eV": 35, "5 eV": 11}, "colour_CIELAB": {"L*": 81, "a*": 0, "b*": -5, "C*": 5}, "sunlight_absorbed_by_an_opaque_piece_percent": 40, "daylight_through_a_10_nm_film_percent": 12, "width_of_hyperbolic_range_eV": 0.0, "absorption_of_a_small_sphere_in_water_um2_per_um3": {"400 to 700 nm": 6.4, "700 to 1350 nm": 3.0}, "mean_interband_ε2_from_800_to_2500_nm": 41}, "structure": {"cell": {"a": 5.726, "b": 6.772, "c": 2.772}, "sites": [["Cr", "4g", 0.2084, 0, 0], ["Ir", "4j", 0, 0.2861, 0.5]], "relaxed_in": "r²SCAN", "starting_structure": "a calculated one from the Alexandria database"}, "ground_state": {"method": "r²SCAN", "program": "dft", "energy_above_hull_meV_per_atom": 0, "magnetic_order": "antiferromagnetic"}, "notes_on_the_results": {"notes": ["The free electrons' plasma energy is 3.63 eV (2.6 along a, 4.3 along b and 3.8 along c). The plasmon is given for light polarised along b, where the crystal conducts best. That polarisation's ε₁ first rises through zero at 0.86 eV, but with an ε₂ of 48 that is too damped to count as a plasmon. The lowest zero that is sharp, or has little loss, is the plasmon at 12.20 eV.", "Up to 8 eV, the mean ε₂ of the transitions between bands has a local peak of 40 at 2.7 eV. For light polarised along b, the ε₂ of the transitions between bands is already over 1 at 0.3 eV, the lowest energy that is looked at, so no onset is given. A clear window, in which it stays under 1 just above the plasmon, is looked for only where the plasmon lies under 5 eV.", "At 633 nm, depending on the polarisation, it reflects 57% along a, 54% along b and 59% along c, a contrast of 4 points by the unrounded values.", "The absorption of a small sphere of it in water has no strong, clear peak between 0.5 and 5 eV, but rises to 40 μm² per μm³ by 5 eV. The sphere's plasmon needs ε₁ near −3.5 and a small ε₂.", "From 0.3 eV, the lowest energy that is looked at, to 0.85 eV, ε₁ is negative for one polarisation and positive for another, and that is the widest of several such stretches. But to count as hyperbolic it has to be larger in size than ε₂ in both, and no such range is 0.05 eV wide. Within that stretch it comes nearest at 0.44 eV, where ε is 30 + 48i along a, −57 + 91i along b and −11 + 35i along c."]}, "run_times": {"this_property": ["r²SCAN single point with independent-particle optics (8 atoms, 10×10×10 k-mesh, 139 bands, k·p interpolation between the k-points, spin-polarised): 3.9 min on 16 vCPUs (Intel Xeon)."]}}